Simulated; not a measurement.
{"material": "HfNiSi", "space_group": "Pnma (62)", "method": "Plane-wave PAW DFT in our DFT code, on a perfect, fully ordered crystal, which may really be disordered, or stable only at another pressure or temperature. The main method, r²SCAN, relaxed it at 0 K within its space group, and searched its primitive cell for a lower electronic or magnetic state. Its Fermi surface is in r²SCAN, PBEsol, LAK (the meta-GGA of Lebeda, Aschebrock and Kümmel), HSE06 and r²SCAN with spin–orbit coupling, all from that structure and any moments, with no further search. Spin–orbit coupling is left out unless it's named. The interpolated bands were cut into sheets at a row of energies, for a thermal mean at 295 K, and Chambers's formula was summed over the electrons' semiclassical orbits on them, without magnetic breakdown. Except in any section on phonons, the scattering isn't calculated. Every state is assumed to have either the same mean free path λ or the same relaxation time, whose size then cancels from the weak-field Hall coefficient.", "definitions": "The Hall tensor R is that of E = (R B) × J, and is negative for electrons. Its mean is a third of its trace. The Hall density is 1/|eR|, from that mean, and counts the carriers only for a single round pocket. ρλ is the resistivity times an equal path, and its mean is that of the mean conductivity. The Hall mobility is the size of the mean R over the mean resistivity, so in an anisotropic metal it mixes directions. It's left out where the anisotropy is extreme, or puts it above the mobility for every choice of axes. The ballistic conductance is per area of the named plane. x lies along a, y in the plane of a and b, and z at right angles to both.", "tests": "Our tests, as shares of a Hall tensor's largest component (or of 0.5e-10 m³/C, if that is more), for assumed scattering: in the main method, finer meshes and sheets moved about 4,000 metals' tensors at 0 K by a median 0.3%, about one in 100 by over 10%, and the worst by 56%. Our own sum over the triangles stands in for the orbits where the usual sheets failed, where ρλ differs over tenfold between directions, or where the tensors at 0 and 295 K lie very far apart. In PBEsol, VASP with BoltzTraP2 repeated 131 cells of up to 8 atoms within a median 2.5% for equal paths and 5% for equal times, though a tenth were over about 20% off, and the worst 73%. The finer settings moved the mean transverse magnetoresistance at 100 T nm by a median 0.3% of itself and up to 20%, where it's over 0.001%. HSE06's k-mesh is twice as coarse as the others', and neither it nor the phonons' meshes were tested.", "lab_check": "Our Hall coefficients missed their lab check, which was fixed beforehand for equal paths. In 15 nonmagnetic compounds at room temperature, two of them silicides and none an aluminide, the main method's differed from the measured ones by a median 59%, with one sign wrong, and 5 of 14 elements' signs were wrong too. For equal times the compounds' differed by 57%, with no sign wrong. With the phonons' own scattering they differed by 39%, with no sign wrong, in the 14 that gave a value. Most of the measurements are of films or were read off figures, and three doubtful ones were left out. Other studies of three of our worst misses, which we looked for only afterwards, differ from those used by up to tenfold and lie nearer to ours, so these figures may overstate our errors up to twofold.", "series": ["Crystals in Pnma with 4 Ni, 4 Si and 4 X in the primitive cell: Hall coefficients", "Crystals in Pnma with 4 Hf, 4 Si and 4 X in the primitive cell: Hall coefficients", "Crystals in Pnma with 4 Hf, 4 Ni and 4 X in the primitive cell: Hall coefficients"], "doubts": ["Some of these results are doubtful; see the notes after them."], "with_the_phonons'_scattering": "Its phonons weren't calculated, so its stability is unchecked too.", "Hall_coefficient_at_295_K_for_assumed_scattering_1e-10_m3_C": {"r²SCAN": {"equal_mean_free_paths": {"field along a": -163.0, "field along b": -2.51, "field along c": 58.9, "mean": -35.6}, "equal_relaxation_times": {"field along a": -157.0, "field along b": 28.5, "field along c": 83.3, "mean": -15.1}}, "PBEsol": {"equal_mean_free_paths": {"field along a": -127.0, "field along b": -15.9, "field along c": 50.6, "mean": -30.7}, "equal_relaxation_times": {"field along a": -121.0, "field along b": 16.8, "field along c": 80.8, "mean": -7.76}}, "LAK": {"equal_mean_free_paths": {"field along a": -188.0, "field along b": 13.1, "field along c": 68.1, "mean": -35.6}, "equal_relaxation_times": {"field along a": -178.0, "field along b": 35.2, "field along c": 86.4, "mean": -18.8}}, "HSE06": {"equal_mean_free_paths": {"field along a": -293.0, "field along b": 60.2, "field along c": 89.9, "mean": -47.5}, "equal_relaxation_times": {"field along a": -257.0, "field along b": 52.8, "field along c": 103.0, "mean": -33.4}}, "r²SCAN with spin–orbit coupling": {"equal_mean_free_paths": {"field along a": -159.0, "field along b": 3.34, "field along c": 60.5, "mean": -31.8}, "equal_relaxation_times": {"field along a": -145.0, "field along b": 36.6, "field along c": 100.0, "mean": -2.53}}}, "its_mean_for_equal_paths": {"sign": "All 5 methods with a value have it negative, though they share that assumption.", "range_across_methods_1e-10_m3_C": 16.8, "as_percent_of_their_mean_size": 46.0}, "from_that_mean": {"r²SCAN": {"sign": "as of electrons", "Hall_density_1e22_per_cm3": 0.176, "Hall_density_per_atom": 0.0253, "Hall_mobility_for_each_nm_of_path_cm2_V_s": 3.15}, "PBEsol": {"sign": "as of electrons", "Hall_density_1e22_per_cm3": 0.203, "Hall_density_per_atom": 0.0293, "Hall_mobility_for_each_nm_of_path_cm2_V_s": 3.1}, "LAK": {"sign": "as of electrons", "Hall_density_1e22_per_cm3": 0.175, "Hall_density_per_atom": 0.0253, "Hall_mobility_for_each_nm_of_path_cm2_V_s": 2.87}, "HSE06": {"sign": "as of electrons", "Hall_density_1e22_per_cm3": 0.131, "Hall_density_per_atom": 0.0189, "Hall_mobility_for_each_nm_of_path_cm2_V_s": 3.14}, "r²SCAN with spin–orbit coupling": {"sign": "as of electrons", "Hall_density_1e22_per_cm3": 0.196, "Hall_density_per_atom": 0.0283, "Hall_mobility_for_each_nm_of_path_cm2_V_s": 2.71}}, "by_band_in_r²SCAN_for_equal_paths": {"about": "The bands near the Fermi level, upwards in energy, but for those with next to no part. Two that a screw axis sticks together on a face of the zone count as one.", "bands": [{"percent_of_the_conductivity": 42.2, "part_of_the_mean_Hall_coefficient_1e-10_m3_C": 58.4}, {"percent_of_the_conductivity": 57.8, "part_of_the_mean_Hall_coefficient_1e-10_m3_C": -94.0}]}, "magnetoresistance": {"about": "The rise of the resistivity in a field, in % and to no finer than 0.001, for equal paths. It depends only on the field times the path. A mean is over fields and currents along x, y and z. These values have no lab check.", "transverse_mean": {"r²SCAN": {"100 T nm": 4.3, "1000 T nm": 130.0}, "PBEsol": {"100 T nm": 4.0, "1000 T nm": 120.0}, "LAK": {"100 T nm": 4.3, "1000 T nm": 140.0}, "HSE06": {"100 T nm": 4.8, "1000 T nm": 170.0}, "r²SCAN with spin–orbit coupling": {"100 T nm": 4.8, "1000 T nm": 140.0}}, "longitudinal_mean": {"r²SCAN": {"100 T nm": 1.4, "1000 T nm": 17.0}, "PBEsol": {"100 T nm": 1.4, "1000 T nm": 17.0}, "LAK": {"100 T nm": 1.4, "1000 T nm": 18.0}, "HSE06": {"100 T nm": 1.5, "1000 T nm": 18.0}, "r²SCAN with spin–orbit coupling": {"100 T nm": 1.2, "1000 T nm": 13.0}}, "in_r²SCAN_at_100_T_nm": {"field along x": {"current along x": 1.8, "current along y": 5.5, "current along z": 6.4}, "field along y": {"current along x": 2.4, "current along y": 0.75, "current along z": 1.3}, "field along z": {"current along x": 5.1, "current along y": 5.0, "current along z": 1.7}}}, "Fermi_surface": {"r²SCAN": {"rho_lambda_1e-16_ohm_m2": {"along a": 137.0, "along b": 92.6, "along c": 118.0, "mean": 113.0}, "mean_speed_1e5_m_s": 2.91, "ballistic_conductance_1e15_S_m2": {"(001)": 0.0632, "(100)": 0.0556, "(010)": 0.0745, "(110)": 0.0717, "(101)": 0.063, "(011)": 0.0727, "(111)": 0.0705}}, "PBEsol": {"rho_lambda_1e-16_ohm_m2": {"along a": 112.0, "along b": 90.4, "along c": 97.8, "mean": 99.2}, "mean_speed_1e5_m_s": 2.59, "ballistic_conductance_1e15_S_m2": {"(001)": 0.0742, "(100)": 0.067, "(010)": 0.08, "(110)": 0.0783, "(101)": 0.0749, "(011)": 0.0788, "(111)": 0.0776}}, "LAK": {"rho_lambda_1e-16_ohm_m2": {"along a": 153.0, "along b": 97.5, "along c": 135.0, "mean": 124.0}, "mean_speed_1e5_m_s": 3.1, "ballistic_conductance_1e15_S_m2": {"(001)": 0.0557, "(100)": 0.05, "(010)": 0.0693, "(110)": 0.0666, "(101)": 0.0561, "(011)": 0.0672, "(111)": 0.0652}}, "HSE06": {"rho_lambda_1e-16_ohm_m2": {"along a": 197.0, "along b": 106.0, "along c": 186.0, "mean": 151.0}, "mean_speed_1e5_m_s": 4.17, "ballistic_conductance_1e15_S_m2": {"(001)": 0.0423, "(100)": 0.0387, "(010)": 0.0605, "(110)": 0.0575, "(101)": 0.0434, "(011)": 0.058, "(111)": 0.0557}}, "r²SCAN with spin–orbit coupling": {"rho_lambda_1e-16_ohm_m2": {"along a": 142.0, "along b": 96.1, "along c": 124.0, "mean": 117.0}, "mean_speed_1e5_m_s": 2.73, "ballistic_conductance_1e15_S_m2": {"(001)": 0.06, "(100)": 0.0532, "(010)": 0.0712, "(110)": 0.0692, "(101)": 0.0603, "(011)": 0.0695, "(111)": 0.0681}}}, "at_0_K": {"Hall_coefficient_1e-10_m3_C": {"r²SCAN": {"equal_mean_free_paths": {"field along a": -223.0, "field along b": 48.5, "field along c": 73.1, "mean": -33.8}, "equal_relaxation_times": {"field along a": -188.0, "field along b": 39.3, "field along c": 85.5, "mean": -21.0}}, "PBEsol": {"equal_mean_free_paths": {"field along a": -213.0, "field along b": -60.3, "field along c": -0.154, "mean": -91.2}, "equal_relaxation_times": {"field along a": -175.0, "field along b": 26.5, "field along c": 88.1, "mean": -20.3}}, "LAK": {"equal_mean_free_paths": {"field along a": -240.0, "field along b": 51.5, "field along c": 74.0, "mean": -38.1}, "equal_relaxation_times": {"field along a": -206.0, "field along b": 41.9, "field along c": 87.5, "mean": -25.5}}, "HSE06": {"equal_mean_free_paths": {"field along a": -308.0, "field along b": 65.2, "field along c": 87.9, "mean": -51.7}, "equal_relaxation_times": {"field along a": -275.0, "field along b": 54.7, "field along c": 107.0, "mean": -37.8}}, "r²SCAN with spin–orbit coupling": {"equal_mean_free_paths": {"field along a": -231.0, "field along b": 64.8, "field along c": 76.4, "mean": -29.9}, "equal_relaxation_times": {"field along a": -189.0, "field along b": 53.0, "field along c": 103.0, "mean": -11.0}}}, "largest_change_of_a_component_with_finer_meshes_and_sheets_in_r²SCAN": {"equal_mean_free_paths": {"1e-10_m3_C": 0.17, "percent_of_the_largest_component": 0.1}, "equal_relaxation_times": {"1e-10_m3_C": 0.19, "percent_of_the_largest_component": 0.1}}}, "copper_calculated_likewise": {"Hall_coefficient_at_295_K_1e-10_m3_C": {"with_the_phonons'_scattering": {"r²SCAN": -0.399, "PBEsol": -0.389, "RPBE": -0.477}, "equal_mean_free_paths": {"r²SCAN": -0.357, "PBEsol": -0.358, "LAK": -0.35, "HSE06": -0.375}, "equal_relaxation_times": {"r²SCAN": -0.452, "PBEsol": -0.453, "LAK": -0.444, "HSE06": -0.472}}, "transverse_magnetoresistance_at_100_T_nm_percent": {"r²SCAN": 0.027, "PBEsol": 0.027, "LAK": 0.027, "HSE06": 0.028}}, "structure_in_r²SCAN": {"conventional_cell": {"lengths_A": [6.3932, 3.7706, 7.1786], "angles_deg": [90.0, 90.0, 90.0]}, "primitive_vectors_A": [[6.3932, 0.0, 0.0], [0.0, 3.7706, 0.0], [0.0, 0.0, 7.1786]], "fractional_sites": [["Hf", 0.0166, 0.25, 0.1857], ["Hf", 0.4834, 0.75, 0.6857], ["Hf", 0.9834, 0.75, 0.8143], ["Hf", 0.5166, 0.25, 0.3143], ["Ni", 0.14, 0.25, 0.5617], ["Ni", 0.36, 0.75, 0.0617], ["Ni", 0.86, 0.75, 0.4383], ["Ni", 0.64, 0.25, 0.9383], ["Si", 0.2726, 0.25, 0.886], ["Si", 0.2274, 0.75, 0.386], ["Si", 0.7274, 0.75, 0.114], ["Si", 0.7726, 0.25, 0.614]]}, "notes_on_the_results": {"doubts": ["In HSE06 its Fermi surface is small, so a slight shift of its bands or slight doping could change these values greatly.", "For a field along at least one axis, the Hall coefficient's sign depends on the scattering.", "In r²SCAN its bands' parts of the mean Hall coefficient for equal paths nearly cancel, so unequal scattering could change even its sign."]}, "run_times": ["r²SCAN relaxation of the crystal, with a search for lower electronic states, in our DFT code (12 atoms): 488 s on 32 vCPUs (Intel Xeon).", "r²SCAN Fermi sheets at 295 K, with their orbits in a magnetic field, in our DFT code (12 atoms): 164 s on 16 vCPUs (AMD EPYC).", "r²SCAN Fermi sheets at 0 K, with their orbits in a magnetic field, in our DFT code, 2 runs (12 atoms): 61 to 153 s each on 16 vCPUs (AMD EPYC 9755, Intel Xeon).", "PBEsol Fermi sheets at 295 K, with their orbits in a magnetic field, in our DFT code (12 atoms): 111 s on 16 vCPUs (AMD EPYC).", "PBEsol Fermi sheets at 0 K, with their orbits in a magnetic field, in our DFT code (12 atoms): 34 s on 16 vCPUs (AMD EPYC 9755).", "LAK Fermi sheets at 295 K, with their orbits in a magnetic field, in our DFT code (12 atoms): 236 s on 16 vCPUs (AMD EPYC 9755).", "LAK Fermi sheets at 0 K, with their orbits in a magnetic field, in our DFT code (12 atoms): 24 s on 16 vCPUs (AMD EPYC 9R45).", "HSE06 Fermi sheets at 295 K, with their orbits in a magnetic field, in our DFT code (12 atoms): 342 s on 16 vCPUs (AMD EPYC 9755).", "HSE06 Fermi sheets at 0 K, with their orbits in a magnetic field, in our DFT code (12 atoms): 203 s on 16 vCPUs (AMD EPYC 9755).", "r²SCAN with spin–orbit coupling Fermi sheets at 295 K, with their orbits in a magnetic field, in our DFT code (12 atoms): 296 s on 16 vCPUs (AMD EPYC).", "r²SCAN with spin–orbit coupling Fermi sheets at 0 K, with their orbits in a magnetic field, in our DFT code (12 atoms): 113 s on 16 vCPUs (AMD EPYC 9R45)."]}